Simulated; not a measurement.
{"material": "amorphous SiO₂/largely crystalline HfO₂ with an oxide layer of 75% In and 25% Mg", "family": "dipole layers between amorphous silica and largely crystalline hafnia", "design": {"dopant": "Mg", "codopant": "In", "share": 75}, "added_cations_1e14_per_cm2": {"In": 5.44, "Mg": 1.81}, "method": "Learned potentials made this structure. NEP89 quenched the two films, and PET-MAD relaxed them, and then, with every mass set to 25 u, melted the middle of the stack at 5000 K, held it at 3200 K for 4.5 ps, cooled it to 1400 K in 9 ps and then to 100 K, and relaxed it. r²SCAN at 500 eV (PAW, Γ point, dipole correction) then relaxed it for up to 12 steps, towards 0.12 eV/Å. Atoms tagged 0 stayed where the potentials put them, and those tagged 2 moved as one body. The undoped stacks' and crystalline oxides' values were calculated beforehand in the DFT code, with the same PAW files. A threshold shift is the vacuum step of a blank, which is the same stack with a layer of HfO₂, less this stack's.", "check_against_measurements": "This method missed its check: for six elements, differences between mean shifts were 0.32 V off, where 0.25 was allowed and predicting no change gives 0.44. That supports a large change's direction, and not its size. The other quantities are unchecked. No measured shift was compared for In.", "limits": "There is no silicon channel, gate metal or fixed charge, and the layer was put at the interface by hand. The potentials have no explicit long-range electrostatics. PET-MAD's energies favour large dipoles more than r²SCAN's do, so it probably exaggerates differences between layers. The slab's free faces can set its gap. The melt's height is fixed by an assumed volume for each oxide, which the added thickness mostly repeats.", "note": "This is one small glass. Its step scatters from glass to glass by 0.6 to 1.2 V, depending on the layer, so only the mean of many is a prediction. A state's shares are as the DFT code divides it among the atoms, and another division would give other shares.", "zero_of_the_shifts": "The blank only adds HfO₂ to HfO₂, which should shift nothing, yet its vacuum step lies 0.26 ± 0.05 V from that of the stack with no layer, for an unknown cause. So the zero of these shifts is unsure by about that much, and those from the blank were mostly more negative than the measured ones.", "threshold_shift_of_all_cells_V": {"mean": -0.276, "standard_error": 0.065, "cells": 128, "mean_from_the_stack_with_no_layer": -0.012}, "r2SCAN": {"vacuum_step_hafnia_less_silica_eV": -1.381, "slab_gap_eV": 3.13, "highest_filled_state_shares": {"Si": 0.01, "O": 0.95, "Hf": 0.0, "Mg": 0.0, "In": 0.04}, "lowest_empty_state_shares": {"Si": 0.01, "O": 0.56, "Hf": 0.11, "Mg": 0.01, "In": 0.31}, "threshold_shift_V": -0.536, "largest_force_left_eV_per_angstrom": 0.102, "dopants": {"In": {"effective_coordination_number": 4.59, "oxygen_bond_angstrom": 2.124, "share_of_its_oxygens_on_Si": 0.33, "share_of_its_oxygens_on_Hf": 0.67}, "Mg": {"effective_coordination_number": 3.86, "oxygen_bond_angstrom": 2.026, "share_of_its_oxygens_on_Si": 0.67, "share_of_its_oxygens_on_Hf": 0.33}}, "Si_O_Si_bridges": 43, "oxygens_on_one_Si": 10, "O_O_bonds": 0}, "structure_from_the_learned_potentials": {"cell_angstrom": [10.5, 10.5, 29.0], "elements": "Si Si O O Si O Si O O O O O Si O O O Si O O O O Si O O Si O O O O O Si O O O O O O Si O O Si O O O Si O O O O O O Si O Si O O O Si O Si Si O Si Si Si Si Si O Si O Si O O O O Hf O Hf O O Hf O O Hf Hf Hf O Hf Hf O Hf O O O O O O O O Hf Hf O O O Hf Hf O Hf O O O O O Hf O O Hf Hf O O O Hf O O O O O Hf O O O Hf Hf O O O O Hf Hf Hf O O O O O Mg O O In In O O Mg In In O In O O O O O In", "tags": "1110110010101001010011110011100110001110111001110010000001111010000001102221222211111211211112222121222122122211211222111121112111222122112121211111111111111111111", "positions_angstrom": [[9.287, 6.962, 11.747], [10.431, 1.894, 11.967], [9.671, 7.417, 10.192], [8.092, 8.083, 7.89], [0.319, 3.161, 9.147], [8.443, 5.551, 11.568], [3.524, 4.917, 7.915], [3.116, 3.634, 6.971], [1.933, 8.178, 9.442], [4.098, 6.416, 5.424], [4.178, 3.487, 11.572], [0.769, 2.7, 5.994], [2.285, 10.275, 12.573], [2.774, 8.664, 6.393], [2.64, 6.227, 7.556], [7.785, 1.527, 9.74], [5.498, 5.743, 6.056], [0.588, 4.681, 9.458], [1.29, 6.825, 5.468], [4.812, 10.078, 5.988], [5.665, 8.21, 12.396], [3.48, 4.91, 11.171], [10.328, 3.238, 12.801], [2.817, 9.99, 11.087], [6.309, 0.128, 6.182], [5.06, 5.32, 7.562], [3.742, 7.418, 14.579], [4.521, 6.093, 11.536], [3.326, 4.864, 9.522], [6.863, 2.955, 7.625], [2.055, 2.389, 6.95], [5.274, 2.093, 9.555], [4.503, 8.329, 9.995], [10.346, 6.828, 7.809], [1.585, 2.335, 8.509], [8.13, 5.674, 8.903], [1.542, 8.992, 13.406], [7.638, 1.112, 11.306], [9.009, 1.098, 12.143], [6.619, 6.899, 6.0], [0.801, 9.293, 14.91], [10.49, 2.215, 10.406], [8.372, 8.095, 12.413], [3.594, 10.123, 8.423], [2.75, 7.057, 6.162], [6.424, 4.241, 10.41], [6.631, 6.938, 10.358], [6.488, 2.109, 11.924], [6.418, 1.572, 5.422], [9.166, 7.465, 5.568], [7.064, 10.109, 11.377], [3.431, 10.082, 6.816], [10.021, 4.987, 6.057], [7.791, 7.989, 6.282], [2.642, 0.963, 6.452], [6.151, 4.342, 5.448], [6.517, 0.387, 7.767], [5.26, 7.417, 11.041], [10.459, 6.577, 12.766], [3.126, 9.161, 9.699], [5.554, 2.961, 10.913], [9.66, 3.036, 7.978], [7.374, 5.501, 10.323], [9.029, 7.041, 8.729], [10.364, 6.546, 6.198], [6.956, 3.012, 5.992], [6.589, 1.735, 8.652], [8.534, 3.008, 5.595], [9.867, 3.431, 6.403], [1.16, 0.951, 12.501], [7.076, 9.026, 12.56], [7.341, 9.453, 5.729], [5.847, 7.519, 23.571], [8.24, 9.268, 21.564], [3.04, 0.518, 23.519], [5.183, 4.066, 17.826], [5.518, 2.268, 21.76], [9.657, 0.514, 22.05], [5.847, 0.519, 23.572], [2.99, 9.269, 21.562], [0.386, 7.211, 17.608], [1.346, 0.222, 15.494], [2.621, 3.103, 14.984], [0.039, 2.176, 19.106], [9.986, 4.812, 13.903], [6.991, 9.268, 23.149], [1.68, 7.728, 19.07], [3.164, 2.242, 19.405], [4.405, 7.518, 22.045], [1.534, 3.391, 19.586], [2.821, 9.484, 19.442], [9.747, 9.513, 14.654], [4.526, 6.04, 17.881], [5.518, 5.768, 21.759], [2.989, 2.269, 21.562], [0.598, 0.515, 23.575], [2.989, 5.771, 21.563], [1.694, 0.698, 19.244], [8.288, 4.019, 23.524], [8.387, 5.873, 19.444], [1.743, 5.765, 23.15], [5.847, 4.019, 23.573], [0.268, 9.267, 21.762], [0.72, 2.221, 17.29], [6.992, 5.767, 23.15], [1.743, 2.266, 23.15], [9.387, 5.761, 17.689], [6.992, 2.267, 23.15], [0.597, 4.016, 23.578], [3.038, 4.018, 23.518], [9.361, 8.7, 17.577], [4.151, 7.565, 19.923], [8.239, 2.269, 21.565], [5.44, 7.941, 18.068], [3.923, 9.191, 17.853], [3.039, 7.518, 23.521], [9.655, 7.516, 22.05], [4.406, 4.019, 22.046], [4.129, 0.481, 20.006], [5.692, 2.208, 18.726], [4.138, 4.165, 19.837], [2.99, 5.941, 19.326], [0.267, 5.766, 21.763], [10.116, 3.375, 15.496], [8.374, 5.285, 14.865], [6.861, 4.666, 18.893], [0.267, 2.266, 21.765], [6.528, 1.17, 17.038], [1.732, 5.538, 17.723], [8.605, 2.448, 18.0], [0.599, 7.516, 23.574], [1.744, 9.265, 23.149], [9.655, 4.016, 22.051], [3.429, 3.064, 17.511], [8.288, 7.518, 23.524], [8.289, 0.517, 23.522], [9.429, 0.493, 19.887], [8.426, 9.234, 19.302], [4.407, 0.52, 22.047], [1.527, 3.882, 16.358], [5.518, 9.269, 21.759], [9.57, 7.505, 19.919], [8.239, 5.77, 21.565], [9.351, 3.974, 19.981], [5.026, 0.46, 15.909], [1.316, 6.414, 9.313], [6.389, 3.26, 16.434], [7.097, 7.51, 19.194], [2.171, 6.678, 13.59], [8.383, 4.097, 16.542], [6.282, 8.162, 16.279], [1.054, 8.041, 15.925], [10.085, 1.334, 15.848], [3.217, 1.244, 15.265], [8.112, 9.114, 15.793], [6.858, 10.05, 18.333], [4.91, 9.031, 14.708], [2.168, 5.345, 11.955], [8.169, 0.72, 16.07], [1.12, 5.401, 14.937], [6.88, 9.573, 14.056], [3.565, 0.088, 13.542], [7.448, 2.744, 19.706]]}, "structure_after_r2SCAN": {"cell_angstrom": [10.5, 10.5, 29.0], "elements": "Si Si O O Si O Si O O O O O Si O O O Si O O O O Si O O Si O O O O O Si O O O O O O Si O O Si O O O Si O O O O O O Si O Si O O O Si O Si Si O Si Si Si Si Si O Si O Si O O O O Hf O Hf O O Hf O O Hf Hf Hf O Hf Hf O Hf O O O O O O O O Hf Hf O O O Hf Hf O Hf O O O O O Hf O O Hf Hf O O O Hf O O O O O Hf O O O Hf Hf O O O O Hf Hf Hf O O O O O Mg O O In In O O Mg In In O In O O O O O In", "tags": "1110110010101001010011110011100110001110111001110010000001111010000001102221222211111211211112222121222122122211211222111121112111222122112121211111111111111111111", "positions_angstrom": [[9.223, 7.106, 11.716], [10.339, 1.959, 11.933], [9.607, 7.517, 10.17], [8.092, 8.083, 7.89], [0.319, 3.177, 9.13], [8.426, 5.655, 11.573], [3.524, 4.917, 7.915], [3.116, 3.634, 6.971], [1.853, 8.221, 9.39], [4.098, 6.416, 5.424], [4.136, 3.497, 11.558], [0.769, 2.7, 5.994], [2.19, 10.381, 12.507], [2.774, 8.664, 6.393], [2.64, 6.227, 7.556], [7.78, 1.573, 9.739], [5.498, 5.743, 6.056], [0.589, 4.695, 9.438], [1.29, 6.825, 5.468], [4.812, 10.078, 5.988], [5.61, 8.238, 12.363], [3.438, 4.928, 11.176], [10.171, 3.297, 12.762], [2.74, 10.025, 11.047], [6.309, 0.128, 6.182], [5.06, 5.32, 7.562], [3.606, 7.61, 14.479], [4.508, 6.077, 11.56], [3.314, 4.885, 9.52], [6.863, 2.955, 7.625], [2.055, 2.389, 6.95], [5.27, 2.115, 9.548], [4.402, 8.289, 10.003], [10.346, 6.828, 7.809], [1.585, 2.335, 8.509], [8.13, 5.674, 8.903], [1.389, 9.16, 13.348], [7.585, 1.131, 11.286], [8.956, 1.102, 12.114], [6.619, 6.899, 6.0], [0.63, 9.526, 14.822], [10.431, 2.253, 10.377], [8.301, 8.21, 12.409], [3.594, 10.123, 8.423], [2.75, 7.057, 6.162], [6.429, 4.257, 10.451], [6.576, 6.946, 10.327], [6.443, 2.121, 11.932], [6.418, 1.572, 5.422], [9.166, 7.465, 5.568], [6.979, 10.139, 11.268], [3.431, 10.082, 6.816], [10.021, 4.987, 6.057], [7.791, 7.989, 6.282], [2.642, 0.963, 6.452], [6.151, 4.342, 5.448], [6.517, 0.387, 7.767], [5.209, 7.405, 11.035], [10.428, 6.748, 12.695], [3.066, 9.172, 9.678], [5.525, 2.984, 10.912], [9.66, 3.036, 7.978], [7.356, 5.529, 10.319], [9.029, 7.041, 8.729], [10.364, 6.546, 6.198], [6.956, 3.012, 5.992], [6.589, 1.735, 8.652], [8.534, 3.008, 5.595], [9.867, 3.431, 6.403], [1.119, 1.094, 12.447], [6.978, 9.11, 12.497], [7.341, 9.453, 5.729], [5.555, 7.901, 23.444], [7.947, 9.65, 21.437], [2.748, 0.9, 23.392], [4.932, 4.434, 17.696], [5.226, 2.651, 21.633], [9.364, 0.897, 21.922], [5.554, 0.901, 23.444], [2.698, 9.652, 21.435], [0.107, 7.524, 17.545], [1.224, 0.433, 15.405], [2.382, 3.302, 14.882], [-0.25, 2.496, 18.954], [9.84, 4.96, 13.748], [6.699, 9.65, 23.022], [1.431, 8.089, 18.957], [2.87, 2.611, 19.289], [4.113, 7.901, 21.918], [1.229, 3.725, 19.427], [2.561, 9.855, 19.312], [9.59, 9.863, 14.571], [4.259, 6.413, 17.763], [5.226, 6.15, 21.632], [2.697, 2.652, 21.435], [0.306, 0.897, 23.448], [2.697, 6.154, 21.435], [1.406, 1.038, 19.153], [7.996, 4.401, 23.396], [8.092, 6.233, 19.324], [1.451, 6.148, 23.022], [5.555, 4.402, 23.446], [-0.024, 9.649, 21.634], [0.48, 2.457, 17.162], [6.7, 6.15, 23.023], [1.45, 2.648, 23.022], [9.059, 6.12, 17.545], [6.7, 2.649, 23.023], [0.305, 4.398, 23.45], [2.746, 4.4, 23.39], [9.117, 9.074, 17.471], [3.891, 7.962, 19.796], [7.947, 2.652, 21.438], [5.172, 8.314, 17.959], [3.661, 9.566, 17.713], [2.747, 7.901, 23.394], [9.363, 7.898, 21.923], [4.114, 4.401, 21.918], [3.86, 0.856, 19.873], [5.425, 2.574, 18.58], [3.848, 4.531, 19.716], [2.728, 6.321, 19.19], [-0.025, 6.148, 21.636], [9.911, 3.64, 15.4], [8.206, 5.504, 14.62], [6.55, 5.045, 18.818], [-0.026, 2.649, 21.637], [6.344, 1.547, 16.908], [1.436, 5.868, 17.642], [8.32, 2.798, 17.87], [0.307, 7.898, 23.447], [1.452, 9.647, 23.021], [9.363, 4.398, 21.923], [3.167, 3.452, 17.397], [7.996, 7.901, 23.397], [7.996, 0.899, 23.395], [9.127, 0.865, 19.77], [8.152, 9.593, 19.182], [4.114, 0.902, 21.919], [1.332, 4.133, 16.272], [5.225, 9.651, 21.632], [9.31, 7.852, 19.776], [7.947, 6.152, 21.437], [9.065, 4.357, 19.851], [4.887, 0.771, 15.781], [1.355, 6.411, 9.3], [6.152, 3.65, 16.309], [6.824, 7.896, 19.091], [2.048, 6.823, 13.523], [8.167, 4.43, 16.369], [6.073, 8.48, 16.193], [0.797, 8.269, 15.841], [9.922, 1.577, 15.65], [3.056, 1.468, 15.133], [7.921, 9.461, 15.691], [6.614, 10.425, 18.207], [4.759, 9.245, 14.599], [2.118, 5.409, 11.918], [7.974, 1.06, 15.939], [0.952, 5.589, 14.832], [6.736, 9.782, 13.93], [3.466, 0.225, 13.47], [7.174, 3.117, 19.572]]}, "run_times": ["melt and quench of 2 cells with the learned potential PET-MAD, 64 runs (163 atoms): 2,043 to 5,865 s each on 4 vCPUs (AMD EPYC, Intel Xeon).", "r²SCAN relaxation, 128 runs (163 atoms): 87 to 713 s each on 16 vCPUs (AMD EPYC, Intel Xeon).", "HSE06 single point, 4 runs (163 atoms): 634 to 851 s each on 16 vCPUs (AMD EPYC, Intel Xeon)."]}